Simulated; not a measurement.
{"formula": "Ti5MnRu4", "space_group": "P4/mmm", "property": "magnetic ordering temperature, exchange couplings and magnons", "method": {"name": "r²SCAN linear response, with a classical Monte Carlo", "program": "The DFT code and UppASD 6.0.2"}, "notes": ["The spins are turned slightly, with all the electrons free to relax, and the energy is mapped on E = −Σ J e·e over pairs of unit vectors, so a positive J favours parallel spins.", "The response is on a k-mesh of 648 points, with 112 empty bands and a smearing of 0.1 eV.", "The Curie–Weiss temperature is much rougher than an ordering temperature, and can have the wrong sign where couplings compete.", "A coupling's neighbours are the number of such pairs that an atom of its first site has, on average.", "An element's sites are numbered as they come in the structure.", "The remaining notes are on the crystal's structure and ground state.", "r²SCAN can give a metal moments that are too large, or that the real one lacks, and can choose the wrong order."], "caution": "Some of these results are doubtful; see the notes after them.", "structure": {"cell": {"a": 3.053, "c": 15.287}, "sites": [["Ti", "1a", 0, 0, 0], ["Ti", "2g", 0, 0, 0.2018], ["Ti", "2g", 0, 0, 0.4027], ["Mn", "1d", 0.5, 0.5, 0.5], ["Ru", "2h", 0.5, 0.5, 0.1004], ["Ru", "2h", 0.5, 0.5, 0.3012]], "relaxed_in": "r²SCAN", "starting_structure": "a calculated one from the Open Quantum Materials Database"}, "values": {"curie_temperature_K": 448, "mean_field_temperature_K": 811, "curie_weiss_temperature_K": 811, "model_keeps_the_order": true, "magnon_bandwidth_meV": 404, "mean_spins_within_spheres_μB": {"Mn": 1.45}, "chief_couplings": [{"pair": "Mn–Mn", "distance_Å": 3.05, "neighbours": 4, "J_meV": 35.1}, {"pair": "Mn–Mn", "distance_Å": 4.32, "neighbours": 4, "J_meV": 11.4}, {"pair": "Mn–Mn", "distance_Å": 6.11, "neighbours": 4, "J_meV": 3.4}, {"pair": "Mn–Mn", "distance_Å": 6.83, "neighbours": 8, "J_meV": 1.1}]}, "ground_state": {"method": "r²SCAN", "program": "dft", "energy_above_hull_meV_per_atom": 5, "magnetic_order": "ferromagnetic", "kind_of_order_is_decided_in_this_method": false}, "notes_on_the_results": {"notes": ["In this calculation it is a metal. The moment on Ti3 (0.43 μB) counts as induced, and not as a spin.", "All of one atom's couplings add up to: Mn +210 meV. The model fades them out between 7 and 14 Å, and each sum is of the faded ones, though the chief couplings are given whole.", "In the model this order is stable against every small turn, so no spiral, canting or other order lies lower.", "In one direction its order has next to no stiffness, since its layers or chains are hardly coupled or since couplings cancel, and a lone layer or chain of such spins never quite orders. So the Monte Carlo's figure is only an estimate: the temperature at which the order spreads across the finite sample that was simulated, or across one of its layers. Whether and where the real crystal orders would depend on its anisotropy and on quantum fluctuations, which are left out. In at least one direction its spins are joined only by pairs over 10.5 Å apart, whose couplings the model mostly or wholly fades out, so the metal's own may be stronger.", "The magnons are from linear spin-wave theory without anisotropy, and some spins twist almost freely, at least in one direction, so no stiffness is given for the long waves. The higher magnons would be broadened by the electrons' spin flips.", "The remaining notes are on the crystal's structure and ground state.", "The magnetic order is undecided, since the lowest states are too close to rank with confidence."]}, "run_times": {"this_property": ["r²SCAN single point (10 atoms, 98 k-points, spin-polarised, light settings): 11 s on 4 vCPUs (AMD EPYC).", "r²SCAN single point with exchange couplings (10 atoms, 648 k-points, spin-polarised): 5.2 min on 16 vCPUs (AMD EPYC).", "UppASD, classical Heisenberg Monte Carlo temperature scan with the model's ground state and spin waves (1 spin and 34 couplings per cell, supercells of some thousands of spins): 22 s on 16 vCPUs (Intel Xeon).", "Together these used 90 vCPU-minutes."]}}